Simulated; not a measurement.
{"formula": "Co2RhIr", "space_group": "P4mm", "property": "Bader charges", "method": {"name": "r²SCAN, with Bader's analysis of the density", "program": "our DFT code", "known_error": "In our tests on over 100 crystals, our DFT code's and VASP's mean charges of an element differed by 0.01 e in the median, and by about 0.3 e at most, in perchlorates, where our DFT code's match a calculation with all the electrons."}, "notes": ["Sites are numbered by element in the order of the structure's list, and are given only where an element's atoms differ by 0.05 e or more.", "A Bader charge is not an oxidation state: in a salt it's usually smaller, and in an alloy it also counts how the atoms share the space.", "Our own script averages the atoms' charges, and gives any maximum of the density on a bond between two like atoms of a non-metal or metalloid to those atoms.", "Electrons between the atoms, as in an electride, count as an atom's unless the density has a maximum there.", "The values leave out spin–orbit coupling.", "The remaining notes are on the crystal's structure and ground state.", "r²SCAN puts the magnetic metals Cr, Fe and Co too low in energy beside many of their compounds, so one that has been made can seem unstable, most of all where that element is among its competing phases.", "r²SCAN can give a metal moments that are too large, or that the real one lacks, and can choose the wrong order."], "values": {"mean_charges_e": {"Co": 0.21, "Rh": -0.12, "Ir": -0.3}, "charges_of_unlike_sites_e": {"Co1": 0.24, "Co2": 0.18}, "mean_basin_volumes_Å3": {"Co": 10.5, "Rh": 13.9, "Ir": 15.4}}, "structure": {"cell": {"a": 2.7, "c": 6.9}, "sites": [["Co", "1a", 0, 0, 0], ["Co", "1b", 0.5, 0.5, 0.2138], ["Rh", "1a", 0, 0, 0.4684], ["Ir", "1b", 0.5, 0.5, 0.7446]], "relaxed_in": "r²SCAN", "starting_structure": "a calculated one from the Alexandria database"}, "ground_state": {"method": "r²SCAN", "program": "our DFT code", "energy_above_hull_meV_per_atom": 66, "magnetic_order": "antiferromagnetic"}, "notes_on_the_results": {"notes": ["The remaining notes are on the crystal's structure and ground state.", "Another structure of this formula, one built by analogy with a form of Mn₂RhIr, in space group Fm-3m, lies 11 meV per atom below the crystal."]}, "run_times": {"this_property": ["Our DFT code, r²SCAN single point with Bader charges (8 atoms, 2,028 k-points, spin-polarised): 99 s on 16 vCPUs (Intel Xeon)."]}}